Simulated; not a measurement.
{"formula": "MgV(CO3)2", "space_group": "R-3", "property": "magnetic ground state among collinear orders", "method": {"name": "r²SCAN+U (U = 1 eV on V)", "program": "dft", "known_error": "On oxides and halides with a U in our tests, it told rightly whether a magnet has a net moment or is an antiferromagnet in 158 of 184, missed measured ordered moments by 0.3 μB on average, and gave an order to 10 of 11 that really have none. Its competing phases and elements may have used one too. Put on one zero, their energies agreed within 0.13 meV per atom in nine of ten, but about one magnetic run in fifty ended in another state."}, "notes": ["The moments are spins alone, and a site's is that within a sphere whose radius is about 0.4 of its atom's shortest bond.", "In our tests on oxides, the gap in r²SCAN with a U missed measured ones by 0.5 eV on average, and was about as often too wide as too narrow.", "The nearest spins form triangles, whose three spins can't all be opposed. So a non-collinear order, which this search leaves out, may be lower."], "caution": "Some of these results are doubtful; see the notes after them.", "structure": {"cell": {"a": 4.689, "c": 15.048}, "sites": [["Mg", "3a", 0, 0, 0], ["V", "3b", 0, 0, 0.5], ["C", "6c", 0, 0, 0.2515], ["O", "18f", 0.0085, 0.2782, 0.7487]], "relaxed_in": "r²SCAN+U (U = 1 eV on V)", "starting_structure": "a calculated one from the Open Quantum Materials Database"}, "values": {"magnetic_order": "antiferromagnetic", "kind_of_order_is_decided_in_this_method": true, "net_moment_μB_per_formula_unit": 0.0, "site_moments_μB": {"V": [2.31, -2.31]}, "list_of_orders": [{"order": "the ground state's order (spins opposed in 2/3 of the V–V pairs at 4.69 Å and 2/3 at 5.70 Å)", "energy_meV_per_magnetic_atom": -1.7}, {"order": "spins opposed in 2/3 of the V–V pairs at 4.69 Å and 1/3 at 5.70 Å", "energy_meV_per_magnetic_atom": -1.5}, {"order": "spins opposed in none of the V–V pairs at 4.69 Å and all at 5.70 Å", "energy_meV_per_magnetic_atom": -0.4}, {"order": "parallel spins", "energy_meV_per_magnetic_atom": 0}]}, "ground_state": {"method": "r²SCAN+U", "program": "dft", "energy_above_hull_meV_per_atom": 15}, "notes_on_the_results": {"notes": ["By their coarse meshes of k-points, the list's energies can be several meV off.", "Spins are opposed in 2/3 of the V–V pairs at 4.69 Å and in 2/3 at 5.70 Å. The spins form alternating (012) layers, 3.6 Å apart.", "This is the lowest state found from five collinear starts. The list's distances and energies, per V, are from rougher runs with fewer k-points, on the structure relaxed from parallel spins. With the full k-points, and relaxed only where that promised a gain, this state lies 1.7 meV per V below parallel spins. Relaxing this order promised next to no gain, so its structure is the one to which the parallel start relaxed. The list leaves out the state without moments, which lies at +3161."]}}